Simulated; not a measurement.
{"formula": "Cs3Y3ZrS8", "space_group": "R-3m", "property": "effective masses", "method": {"name": "r²SCAN+rVV10 without spin–orbit coupling or phonons, as the bare bands' conductivity masses, averaged over each edge's carriers at 300 K", "program": "The DFT code and BoltzTraP2 26.3.1", "known_error": "In our tests against HSE06 with spin–orbit coupling, r²SCAN's mean masses were 8% off for the electrons of 12 semiconductors and 13% off for the holes of nine, which were mostly too light."}, "notes": ["A carrier's mass is the harmonic mean over directions.", "The distance to the next band is the least at one k-point, among the states within 0.1 eV of the edge.", "Spin–orbit coupling splits a degenerate valence top, and can make the holes' density-of-states mass lighter.", "The remaining notes are on the crystal's structure and ground state.", "The gap in r²SCAN+rVV10 is typically 20 to 30% too narrow, by our tests."], "values": {"electron_mass_mₑ": 0.66, "electron_masses_by_direction_mₑ": {"in the ab plane": 0.58, "along c": 0.93}, "electron_density_of_states_mass_mₑ": 0.64, "effective_density_of_conduction_states_at_300_K_per_cm3": 1.3e+19, "conduction_bottom_at": "Γ", "distance_to_the_next_conduction_band_eV": 0.26, "hole_mass_mₑ": 0.92, "hole_masses_by_direction_mₑ": {"in the ab plane": 0.63, "along c": 14}, "hole_density_of_states_mass_mₑ": 2.2, "effective_density_of_valence_states_at_300_K_per_cm3": 8.2e+19, "valence_top_at": "Γ", "distance_to_the_next_valence_band_eV": 0.0}, "structure": {"cell": {"a": 7.923, "c": 24.435}, "sites": [["Cs", "9d", 0.5, 0, 0.5], ["Y", "9e", 0.5, 0, 0], ["Zr", "3a", 0, 0, 0], ["S", "6c", 0, 0, 0.2727], ["S", "18h", 0.1584, 0.8416, 0.0589]], "relaxed_in": "r²SCAN+rVV10", "starting_structure": "a calculated one from the Alexandria database"}, "ground_state": {"method": "r²SCAN+rVV10", "program": "dft", "energy_above_hull_meV_per_atom": 4, "magnetic_order": "none"}, "notes_on_the_results": {"notes": ["Two bands meet at the valence top, to within 5 meV."]}, "run_times": {"this_property": ["r²SCAN+rVV10 single point with band energies, 6 runs (15 atoms, 25 k-points): from 9 s (bands at 20 k-points) to 25 s (bands at 320 k-points) on 16 vCPUs (Intel Xeon), summing to 1.7 min.", "BoltzTraP2, band interpolation and Boltzmann transport (15 atoms, 6 bands, 482 irreducible k-points): 7 s on 4 vCPUs (AMD EPYC).", "Together these used 28 vCPU-minutes."]}}